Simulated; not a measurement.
{"formula": "AuGe", "space_group": "Fddd", "property": "Mössbauer parameters", "of": {"nucleus": "197Au"}, "method": {"name": "r²SCAN", "program": "dft", "known_error": "Those of linear gold(I) were 11 to 38% too small, and those of square-planar gold(III) up to 1.9 mm/s off, most of all where the measured one is near zero."}, "notes": ["Spin–orbit coupling is left out, which can move the gradients at and beside Au. In our tests it moved some heavy elements' by next to nothing, and Bi's in Bi₂Se₃ by over half.", "The line was fitted to shifts from −1.47 to +2.45 mm/s, so one outside that range may be further off."], "caution": "The crystal's structure or ground state is in some doubt; see the notes after the results.", "values": {"sites": {"Au": {"isomer_shift_mm_per_s": null, "quadrupole_splitting_mm_per_s": 0.99, "Vzz_1e21_V_per_m2": 9.35, "asymmetry": 0.1, "Vzz_axis": "at 75° to its shortest bond (to Ge)"}}}, "structure": {"origin_choice": 2, "cell": {"a": 6.91, "b": 8.06, "c": 10.905}, "sites": [["Au", "16e", 0.3376, 0.125, 0.125], ["Ge", "16f", 0.125, 0.4106, 0.125]], "relaxed_in": "r²SCAN", "starting_structure": "a calculated one from the Alexandria database"}, "ground_state": {"method": "r²SCAN", "program": "dft", "energy_above_hull_meV_per_atom": 140, "magnetic_order": "none"}, "notes_on_the_results": {"notes": ["The parameters are for atoms at rest. Velocities are for the γ ray of 77.3 keV. The splitting has the sign of eQVzz, for the ground level's tabulated quadrupole moment Q of +547 mb (Stone, IAEA, INDC(NDS)-0833, 2021).", "At Au the isomer shift comes out as +4.09 mm/s.", "By Löwdin's projections in the DFT code, Au's d orbitals hold 9.55 electrons, and dxy + dx²−y² − (dxz + dyz)/2 − dz² is −0.03, with z along the axis of Vzz. These counts move charge from anions to cations, so they compare only between sites with like neighbours, and to about 0.03 electron. A positive imbalance makes Vzz more positive, but uneven p orbitals, which aren't counted, often outweigh it.", "The isomer shift is against a source in Pt, from the density at the nucleus by a straight line that is fitted to the measured shifts of 12 sites. It misses those by nearly a fifth of their range, so the shift isn't given as a value.", "The remaining notes are on the crystal's structure and ground state.", "Another structure of this formula, one built by analogy with a form of AuSn, in space group P6_3/mmc, lies 23 meV per atom below the crystal."]}, "run_times": {"this_property": ["r²SCAN single point with electric field gradients (8 atoms, 2,880 k-points): 4.8 min on 4 vCPUs (Intel Xeon).", "r²SCAN single point with electric field gradients on a coarser k-mesh as a check (8 atoms, 1,200 k-points): 59 s on 4 vCPUs (Intel Xeon).", "r²SCAN single point (8 atoms, 588 k-points): 30 s on 4 vCPUs (Intel Xeon).", "Together these used 25 vCPU-minutes."]}}